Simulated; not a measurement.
{"formula": "SrCaSi", "space_group": "P4/nmm", "property": "band gap", "method": {"name": "HSE06, without phonons or spin–orbit coupling, but for the values that name the coupling", "program": "dft", "known_error": "In our tests on 27 semiconductors to which it gave under 1 eV, HSE06 missed the measured gap by 0.2 eV on average."}, "notes": ["HSE06's band edges were sought on its k-mesh, at points where the ground state's bands lie at or near their edges, and where its own levels pointed to a narrower gap. So a place that symmetry doesn't fix is usually taken from those bands, and is only rough.", "Coordinates of k are in the reciprocal axes of the conventional cell."], "values": {"band_gap_eV": 0.85, "gap_type": "indirect", "valence_top_at": "near k = (0.41, 0.41, 0)", "conduction_bottom_at": "Γ", "least_direct_gap_eV": 0.94, "least_direct_gap_at": "Γ", "band_gap_with_spin_orbit_eV": 0.85}, "structure": {"origin_choice": 2, "cell": {"a": 5.224, "c": 7.392}, "sites": [["Sr", "2a", 0.75, 0.25, 0], ["Ca", "2b", 0.75, 0.25, 0.5], ["Si", "2c", 0.25, 0.25, 0.2639]], "relaxed_in": "r²SCAN", "starting_structure": "a calculated one from the Alexandria database"}, "ground_state": {"method": "r²SCAN", "program": "dft", "energy_above_hull_meV_per_atom": 60, "band_gap_eV": 0.61, "magnetic_order": "none"}, "notes_on_the_results": {"notes": ["Spin–orbit coupling doesn't change the gap in r²SCAN on this structure, and so is taken not to change HSE06's.", "The remaining notes are on the crystal's structure and ground state.", "The crystal lies 60 meV per atom above another structure of this formula, a measured one (COD 1528697) in space group Pnma."]}, "run_times": {"this_property": ["HSE06 single point with band energies (6 atoms, 72 k-points, bands at 3 k-points): 9 s on 16 vCPUs (AMD EPYC).", "r²SCAN+SOC single point with band energies (6 atoms, 72 k-points, with a search for the band edges over many further k-points): 8 s on 16 vCPUs (AMD EPYC).", "Together these used 4.5 vCPU-minutes.", "Of these, the runs added for a study of the band edges with spin–orbit coupling (methods run: r²SCAN+SOC) used 2.1 vCPU-minutes.", "A calculation may also rest on runs that weren't added for it."]}}